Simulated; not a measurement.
{"formula": "Ba2CaCuFe2F14", "space_group": "C2/c", "property": "electronic permittivity and Born charges", "method": {"name": "HSE06 perturbation theory, with the ions held, on the structure from r²SCAN+U (U = 2.5 eV on Fe), in its magnetic order", "program": "dft", "known_error": "In our tests of HSE06 on 15 magnetic insulators, beside four in which it gave no value or didn't finish, the electronic permittivity was typically 6% from the measured one, and no crystal's mean error was much over 10%, except in two compounds of Eu, whose values were 20 and 51% too high."}, "notes": ["The indices and the reflectance, at normal incidence, hold well below the gap and above the vibrations, and the polarisability is by Clausius and Mossotti's relation. A single permittivity is a mean over directions, and the single index and the reflectance follow from the mean electronic permittivity. The principal indices are listed lowest first, and the birefringence is their spread.", "Tensors have x along a and y in the plane of a and b, and a Born tensor is that of the atom at its site's listed position, with a row for each direction of the field. An element's sites are numbered in the structure's order.", "The structure's stability wasn't tested in HSE06.", "The remaining notes are on the crystal's structure and ground state.", "r²SCAN+U can choose the wrong magnetic order, or give one to a crystal that really has none."], "caution": "The crystal's structure or ground state is in some doubt; see the notes after the results.", "structure": {"cell": {"a": 13.799, "b": 5.367, "c": 14.798, "beta": 91.51}, "sites": [["Ba", "8f", 0.1902, 0.4293, 0.1223], ["Ca", "4e", 0, 0.9173, 0.25], ["Cu", "4a", 0, 0, 0], ["Fe", "8f", 0.1202, 0.4722, 0.3761], ["F", "8f", 0.0095, 0.4279, 0.6551], ["F", "8f", 0.0513, 0.0649, 0.1157], ["F", "8f", 0.0838, 0.2892, 0.4835], ["F", "8f", 0.1225, 0.2008, 0.2907], ["F", "8f", 0.1369, 0.2348, 0.9547], ["F", "8f", 0.159, 0.302, 0.7774], ["F", "8f", 0.2465, 0.0905, 0.5953]], "relaxed_in": "r²SCAN+U (U = 2.5 eV on Fe)", "starting_structure": "a measured one from the Crystallography Open Database"}, "values": {"electronic_permittivity": 2.4, "refractive_index": 1.55, "principal_refractive_indices": [1.547, 1.548, 1.554], "birefringence": 0.007, "reflectance_below_the_gap": 0.046, "electronic_polarisability_Å3_per_formula_unit": 20.8, "electronic_permittivity_tensor": [[2.4, 0, 0.01], [0, 2.39, 0], [0.01, 0, 2.41]], "born_charges_e": [{"site": "Ba", "mean": 2.68, "tensor": [[2.82, -0.04, -0.04], [-0.08, 2.62, 0], [0.02, 0.11, 2.61]]}, {"site": "Ca", "mean": 2.47, "tensor": [[2.18, 0, 0.1], [0, 2.61, 0], [0.12, 0, 2.62]]}, {"site": "Cu", "mean": 2.16, "tensor": [[2.06, -0.21, 0.11], [-0.11, 2.25, 0.18], [-0.07, 0.34, 2.17]]}, {"site": "Fe", "mean": 3.29, "tensor": [[3.3, 0, 0.03], [-0.04, 3.22, -0.03], [0.03, 0.04, 3.33]]}, {"site": "F1", "mean": -1.2, "tensor": [[-1.74, 0.13, -0.16], [0.1, -0.97, 0.19], [-0.15, 0.21, -0.9]]}, {"site": "F2", "mean": -1.14, "tensor": [[-0.98, -0.2, -0.09], [-0.22, -0.96, 0], [-0.09, -0.02, -1.46]]}, {"site": "F3", "mean": -1.14, "tensor": [[-0.95, -0.43, 0.2], [-0.43, -1.26, 0.33], [0.2, 0.32, -1.22]]}, {"site": "F4", "mean": -1.18, "tensor": [[-0.92, -0.11, -0.03], [-0.12, -1.36, -0.37], [-0.02, -0.36, -1.26]]}, {"site": "F5", "mean": -1.23, "tensor": [[-1.09, 0.02, 0.04], [-0.02, -1.33, 0.31], [0.04, 0.27, -1.27]]}, {"site": "F6", "mean": -1.21, "tensor": [[-1.07, 0.13, 0.07], [0.11, -1.15, -0.15], [0.08, -0.14, -1.42]]}, {"site": "F7", "mean": -1.18, "tensor": [[-1.5, 0.23, -0.13], [0.19, -1.23, -0.02], [-0.14, -0.01, -0.8]]}]}, "ground_state": {"method": "r²SCAN+U", "program": "dft", "energy_above_hull_meV_per_atom": 0, "magnetic_order": "ferrimagnetic", "kind_of_order_is_decided_in_this_method": false}, "notes_on_the_results": {"notes": ["The remaining notes are on the crystal's structure and ground state.", "The magnetic order is undecided, since the lowest states are too close to rank with confidence.", "The crystal has moments on Cu, which has no U, and in our tests on such compounds the gap in r²SCAN+U was typically a third of HSE06's."]}, "run_times": {"this_property": ["HSE06 single point (40 atoms, 12 k-points, spin-polarised): 2.1 min on 16 vCPUs (AMD EPYC).", "HSE06 DFPT permittivity and Born charges with their ground state (40 atoms, 12 k-points, spin-polarised): 41 min on 32 vCPUs (AMD EPYC).", "Together these used 23 vCPU-hours."]}}